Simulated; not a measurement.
{"formula": "KLiWO4·H2O", "space_group": "Pbca", "property": "band gap", "method": {"name": "HSE06, without phonons or spin–orbit coupling, but for the values that name the coupling", "program": "dft"}, "notes": ["The change that spin–orbit coupling makes to the gap is from HSE06 made self-consistent with it."], "structure": {"cell": {"a": 7.691, "b": 12.837, "c": 10.628}, "sites": [["K", "8c", 0.1883, 0.1332, 0.197], ["Li", "8c", 0.0132, 0.1768, 0.9317], ["W", "8c", 0.0631, 0.6235, 0.87], ["O", "8c", 0.0334, 0.0031, 0.6669], ["O", "8c", 0.0666, 0.1945, 0.5191], ["O", "8c", 0.0809, 0.7012, 0.7316], ["O", "8c", 0.1384, 0.6056, 0.4462], ["O", "8c", 0.2251, 0.1007, 0.934], ["H", "8c", 0.1597, 0.5302, 0.4431], ["H", "8c", 0.2514, 0.6357, 0.4723]], "relaxed_in": "r²SCAN", "starting_structure": "a measured one from the Crystallography Open Database"}, "values": {"band_gap_eV": 6.81, "gap_type": "direct", "valence_top_at": "Γ", "conduction_bottom_at": "Γ", "least_direct_gap_eV": 6.81, "band_gap_with_spin_orbit_eV": 6.8, "least_direct_gap_with_spin_orbit_eV": 6.8}, "ground_state": {"method": "r²SCAN", "program": "dft", "energy_above_hull_meV_per_atom": 0, "band_gap_eV": 5.74, "band_gap_with_spin_orbit_eV": 5.7, "magnetic_order": "none"}, "notes_on_the_results": {"on_the_method": {"known_error": "In our tests on 35 oxides of early transition metals to which it gave over 4 eV, HSE06's gap was always wider than the measured one, mostly an edge of absorption, by 1.0 eV on average."}}, "run_times": {"this_property": ["HSE06 single point with band energies, 2 runs (80 atoms, 4 k-points): 30 s (bands at 1 k-point) and 55 s (bands at 7 k-points) on 32 vCPUs (AMD EPYC).", "HSE06+SOC single point with band energies (80 atoms, 4 k-points, bands at 1 k-point): 2.1 min on 32 vCPUs (AMD EPYC).", "Together these used 1.9 vCPU-hours."]}}